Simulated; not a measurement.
{"formula": "RhIr2Pt6", "space_group": "Fmmm", "property": "relaxed structure and formation energy", "method": {"name": "r²SCAN", "program": "dft", "known_error": "On alloys and other crystals with few anions or none in our tests, it missed measured formation enthalpies by 0.05 eV per atom and volumes by 1.5% on average. Its competing phases and elements may have used any of our builds. Put on one zero, their energies agreed within 0.13 meV per atom in nine of ten, but about one magnetic run in fifty ended in another state."}, "notes": ["A learned potential took the relaxation's first steps, and DFT finished it. No distortion of lower symmetry was looked for, except any that an order of spins or orbitals brings, so the crystal may be unstable against one.", "The values with spin–orbit coupling rest on a further run, with no atom moved and the spins started along c. All the others leave it out.", "The hull is built from a list of measured and predicted phases of these elements, in the same method. Most of those were relaxed by a learned potential and then loosely by DFT, which in a few left the potential's cell as it was.", "In our tests the cohesive energies of 22 transition metals missed by 0.4 eV per atom on average, and a compound carries its elements' errors in proportion.", "The states at the Fermi level are averaged over about 0.1 eV.", "A label such as Pt1 counts that element's sites, in the structure's order.", "The formation energy is relative to fcc Rh, fcc Ir and fcc Pt.", "Our list of phases has no other structure of this formula, so none was compared.", "The magnetic orders were compared without spin–orbit coupling, which is strong on Rh, and can change which is lowest.", "r²SCAN can give a metal moments that are too large, or that the real one lacks, and can choose the wrong order."], "caution": "Some of these results are doubtful; see the notes after them.", "structure": {"cell": {"a": 3.901, "b": 11.794, "c": 11.688}, "sites": [["Rh", "4a", 0, 0, 0], ["Ir", "8i", 0, 0, 0.3319], ["Pt", "8h", 0, 0.3376, 0], ["Pt", "16m", 0, 0.1632, 0.1662]], "relaxed_in": "r²SCAN", "before_relaxation": {"source": "a calculated one from the Alexandria database", "space_group": "Fmmm", "cell": {"a": 3.947, "b": 11.772, "c": 11.824}, "sites": [["Rh", "4a", 0, 0, 0], ["Ir", "8i", 0, 0, 0.3318], ["Pt", "8h", 0, 0.3373, 0], ["Pt", "16m", 0, 0.1634, 0.1664]]}}, "values": {"formation_energy_eV_per_atom": 0.043, "energy_above_hull_meV_per_atom": 54, "cohesive_energy_eV_per_atom": 5.93, "band_gap_eV": 0.0, "states_at_fermi_level_per_eV_per_atom": 1.42, "unenhanced_sommerfeld_coefficient_mJ_per_K2_per_mol_of_atoms": 3.36, "density_g_per_cm3": 20.48, "volume_Å3_per_atom": 14.94, "magnetic_order": "ferromagnetic", "kind_of_order_is_decided_in_this_method": false, "net_moment_μB_per_formula_unit": 3.73, "formation_energy_with_spin_orbit_eV_per_atom": 0.043, "band_gap_with_spin_orbit_eV": 0.0, "states_at_fermi_level_with_spin_orbit_per_eV_per_atom": 1.33, "dimensions_of_bonding": 3, "is_polar": false, "nearest_neighbours_Å": {"Ir–Pt": 2.73, "Rh–Pt": 2.73}, "neighbours": {"Rh": "8 Pt at 2.73 Å and 4 Ir at 2.77 Å [cuboctahedron]", "Ir": "8 Pt (2 at 2.73 and 6 at 2.74 Å), 2 Ir at 2.73 Å and 2 Rh at 2.77 Å [cuboctahedron]", "Pt1": "2 Rh at 2.73 Å, 2 Ir at 2.74 Å and 8 Pt (4 at 2.75, 2 at 2.83 and 2 at 2.84 Å) [cuboctahedron]", "Pt2": "3 Ir (1 at 2.73 and 2 at 2.74 Å), 1 Rh at 2.73 Å and 8 Pt (2 at 2.75, 2 at 2.76 and 4 at 2.83 Å) [cuboctahedron]"}, "shortest_distances_of_other_pairs_Å": {"Rh–Rh": 3.9}, "lowest_mixture_of_other_formulas": [{"formula": "RhPt4", "space_group": "I4/m", "share_of_atoms": 0.417, "formation_energy_eV_per_atom": -0.02, "structure_is_from": "Alexandria"}, {"formula": "Pt", "share_of_atoms": 0.333}, {"formula": "RhIr8", "space_group": "I4/mmm", "share_of_atoms": 0.25, "formation_energy_eV_per_atom": -0.012, "structure_is_from": "Alexandria"}], "energy_above_that_mixture_meV_per_atom": 54}, "notes_on_the_results": {"notes": ["The magnetic order is undecided, since the lowest states are too close to rank with confidence."]}, "run_times": {"relaxation_and_ground_state": ["The learned potential PET-MAD, first guess at the structure, which DFT may not use (9 atoms): 16 s on 4 vCPUs (AMD EPYC).", "r²SCAN single point, 15 runs (9 atoms): from 11 s (81 k-points, spin-polarised) to 61 s (225 k-points, spin-polarised, light settings) on 4 vCPUs (Intel Xeon), summing to 9.3 min.", "r²SCAN single point, 18 runs (spin-polarised): from 8 s (18 atoms, 135 k-points, light settings) to 46 s (18 atoms, 180 k-points, light settings) on 16 vCPUs, summing to 4.9 min.", "r²SCAN relaxation, 2 runs (9 atoms, spin-polarised): 15 s (375 k-points, 5 steps) and 33 s (648 k-points, 4 steps) on 16 vCPUs.", "r²SCAN single point with band energies (9 atoms, 648 k-points, bands at 259 k-points, spin-polarised): 17 s on 16 vCPUs (AMD EPYC).", "r²SCAN single point with density of states (9 atoms, 192 k-points, 1,536-point k-mesh for the density of states, spin-polarised): 11 s on 16 vCPUs (AMD EPYC).", "r²SCAN+SOC single point with density of states (9 atoms, 192 k-points, 1,536-point k-mesh for the density of states): 44 s on 16 vCPUs (Intel Xeon).", "Together these used 2.5 vCPU-hours."]}}